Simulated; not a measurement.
{"formula": "C7H19Cl2IrOP2", "space_group": "Pc", "property": "relaxed structure and formation energy", "method": {"name": "r²SCAN+rVV10", "program": "dft", "known_error": "On molecular and organic crystals with hydrogen in our tests, none with a Hubbard U, it put 14 formation energies 0.1 eV per atom below their measured enthalpies, and made volumes 5% too small, on average. Its competing phases and elements may have used any of our builds. Put on one zero, their energies agreed within 0.13 meV per atom in nine of ten, but about one magnetic run in fifty ended in another state."}, "notes": ["The values with spin–orbit coupling rest on a further run, with no atom moved. All the others leave it out.", "The hull is built from a list of measured and predicted phases of these elements, in the same method. Most of those were relaxed by a learned potential and then loosely by DFT, which in a few left the potential's cell as it was.", "In our tests the cohesive energies of 22 transition metals missed by 0.4 eV per atom on average, and a compound carries its elements' errors in proportion.", "The formation energy leaves out zero-point energy, which matters with so much hydrogen.", "The cohesive energy is relative to free atoms, and not to free molecules.", "An organic compound can lie far above the hull and still keep, since its bonds change only over high barriers.", "The groups are judged by their atoms' distances, and leave out bonds to metals.", "A label such as H1 counts that element's sites, in the structure's order.", "Our list of phases has no other structure of this formula, so none was compared.", "In a crystal of molecules, the gap in r²SCAN+rVV10 was typically 35 to 45% narrower than by G₀W₀ in our tests.", "With spin–orbit coupling a gap in r²SCAN+rVV10 is usually too narrow, so it needn't be nearer the real one than the gap without."], "values": {"formation_energy_eV_per_atom": -0.376, "energy_above_hull_meV_per_atom": 44, "cohesive_energy_eV_per_atom": 4.08, "band_gap_eV": 4.29, "gap_is_direct": false, "least_direct_gap_eV": 4.31, "density_g_per_cm3": 2.12, "volume_Å3_per_atom": 10.89, "magnetic_order": "none", "formation_energy_with_spin_orbit_eV_per_atom": -0.375, "band_gap_with_spin_orbit_eV": 4.14, "least_direct_gap_with_spin_orbit_eV": 4.15, "covalent_groups_of_non_metals_per_formula_unit": {"C3H9P": 2, "CO": 1}, "dimensions_of_bonding": 0, "is_polar": true, "nearest_neighbours_Å": {"H–C": 1.09, "C–O": 1.15, "Ir–H": 1.57, "C–P": 1.81, "Ir–Cl": 2.42}, "neighbours": {"Ir": "1 H at 1.57 Å, 1 C at 1.82 Å, 2 P at 2.35 Å and 2 Cl at 2.42 and 2.50 Å [IrHCP₂Cl₂ octahedron, uneven bonds, angles 86 to 93°]", "H1, H2, H3, H4, H6, H7, H8, H9, H10, H11, H12, H13, H14, H15, H16, H17, H18 and H19": "1 C at 1.09 Å", "H5": "1 Ir at 1.57 Å", "C1, C2, C3, C4, C6 and C7": "3 H at 1.09 Å and 1 P at 1.81 Å", "C5": "1 O at 1.15 Å and 1 Ir at 1.82 Å (O–C–Ir 178°)", "P1 and P2": "3 C at 1.81 Å and 1 Ir at 2.35 Å", "O": "1 C at 1.15 Å", "Cl1 and Cl2": "1 Ir at 2.42 to 2.50 Å"}, "lowest_mixture_of_other_formulas": [{"formula": "CH4", "space_group": "I-43m", "share_of_atoms": 0.469, "formation_energy_eV_per_atom": -0.258, "structure_is_from": "the Materials Project"}, {"formula": "C4H12PCl", "space_group": "P6_3mc", "share_of_atoms": 0.188, "formation_energy_eV_per_atom": -0.318, "structure_is_by_analogy": true}, {"formula": "(H3O)Cl", "space_group": "R3m", "share_of_atoms": 0.156, "formation_energy_eV_per_atom": -0.969, "structure_is_from": "the Materials Project"}, {"formula": "C", "share_of_atoms": 0.083}, {"formula": "IrP2", "space_group": "P2_1/c", "share_of_atoms": 0.062, "formation_energy_eV_per_atom": -0.826, "structure_is_from": "the Materials Project"}, {"formula": "IrPCl2", "space_group": "P3m1", "share_of_atoms": 0.042, "formation_energy_eV_per_atom": -0.892, "structure_is_from": "Alexandria"}], "energy_above_that_mixture_meV_per_atom": 44}, "structure": {"cell": {"a": 6.32, "b": 13.045, "c": 9.788, "beta": 120.28}, "sites": [["Ir", "2a", -0.0013, 0.2441, -0.0003], ["H", "2a", 0.0285, 0.3491, 0.575], ["H", "2a", 0.0453, 0.0522, 0.7434], ["H", "2a", 0.0452, 0.4762, 0.2561], ["H", "2a", 0.0429, 0.4924, 0.4354], ["H", "2a", 0.1737, 0.1717, 0.9729], ["H", "2a", 0.2516, 0.0107, 0.6806], ["H", "2a", 0.2336, 0.1005, 0.4703], ["H", "2a", 0.2547, 0.2782, 0.7418], ["H", "2a", 0.2014, 0.2327, 0.4211], ["H", "2a", 0.2984, 0.4622, 0.9222], ["H", "2a", 0.4193, 0.1573, 0.403], ["H", "2a", 0.527, 0.3145, 0.6084], ["H", "2a", 0.5631, 0.4289, 0.7164], ["H", "2a", 0.5728, 0.1116, 0.068], ["H", "2a", 0.6281, 0.4297, 0.5589], ["H", "2a", 0.6929, 0.1989, 0.2275], ["H", "2a", 0.7281, 0.0627, 0.2651], ["H", "2a", 0.9343, 0.0264, 0.5395], ["H", "2a", 0.9589, 0.2249, 0.6173], ["C", "2a", 0.0597, 0.2957, 0.6695], ["C", "2a", 0.0659, 0.0032, 0.6603], ["C", "2a", 0.1006, 0.4733, 0.8576], ["C", "2a", 0.237, 0.157, 0.3895], ["C", "2a", 0.2611, 0.3156, 0.149], ["C", "2a", 0.6346, 0.3842, 0.6544], ["C", "2a", 0.7224, 0.1248, 0.1885], ["P", "2a", 0.007, 0.1289, 0.1867], ["P", "2a", 0.9497, 0.3507, 0.792], ["O", "2a", 0.4261, 0.3595, 0.2468], ["Cl", "2a", 0.6668, 0.1404, 0.8042], ["Cl", "2a", 0.6989, 0.3557, 0.0248]], "relaxed_in": "r²SCAN+rVV10", "before_relaxation": {"source": "a measured one from the Crystallography Open Database", "space_group": "Pc", "cell": {"a": 6.472, "b": 13.156, "c": 10.097, "beta": 122.34}, "sites": [["Ir", "2a", 0, 0.2428, 0], ["H", "2a", 0.0169, 0.3423, 0.5925], ["H", "2a", 0.0458, 0.0486, 0.7217], ["H", "2a", 0.0601, 0.4871, 0.2738], ["H", "2a", 0.0647, 0.4973, 0.4333], ["H", "2a", 0.1918, 0.179, 0.9795], ["H", "2a", 0.2144, 0.0132, 0.6584], ["H", "2a", 0.2203, 0.1008, 0.445], ["H", "2a", 0.2225, 0.2788, 0.7396], ["H", "2a", 0.2299, 0.2183, 0.4074], ["H", "2a", 0.2841, 0.457, 0.9221], ["H", "2a", 0.4035, 0.1379, 0.394], ["H", "2a", 0.5264, 0.3269, 0.6306], ["H", "2a", 0.5817, 0.4365, 0.7115], ["H", "2a", 0.5923, 0.1204, 0.0757], ["H", "2a", 0.6163, 0.4178, 0.5679], ["H", "2a", 0.7241, 0.1827, 0.2368], ["H", "2a", 0.7352, 0.0612, 0.2395], ["H", "2a", 0.9251, 0.024, 0.5395], ["H", "2a", 0.9559, 0.2313, 0.6275], ["C", "2a", 0.0473, 0.2941, 0.6751], ["C", "2a", 0.0545, 0.0049, 0.6462], ["C", "2a", 0.1074, 0.4692, 0.8644], ["C", "2a", 0.242, 0.1484, 0.3787], ["C", "2a", 0.2723, 0.3113, 0.153], ["C", "2a", 0.6316, 0.3871, 0.6612], ["C", "2a", 0.7341, 0.1223, 0.1837], ["P", "2a", 0.0149, 0.1273, 0.1818], ["P", "2a", 0.9482, 0.3501, 0.7981], ["O", "2a", 0.4353, 0.3544, 0.2465], ["Cl", "2a", 0.6622, 0.1447, 0.802], ["Cl", "2a", 0.7176, 0.354, 0.0303]]}}, "measured": ["Measured at 173 K: a = 6.472 Å, b = 13.156 Å, c = 10.097 Å and β = 122.34° (Acta Crystallographica E, 2004; COD 2203181). The relaxed volume is 4.1% smaller. In the measured cell, the relaxed fractional coordinates put every atom but H within 0.17 Å of its measured place, and every H within 0.33 Å. A measured place of H is often rough, above all where it was found with X-rays, which hardly see H and put it too near the atom that it is bonded to. One C atom's nearest O in the measured crystal lies at 1.12 Å, and in the relaxed one those two lie 1.15 Å apart. Either the calculation or the measurement may be at fault, since published coordinates are often much less sure than the cell."], "notes_on_the_results": {"notes": ["DFT reaches this structure both by itself and after a learned potential has taken the relaxation's first steps. No distortion of lower symmetry was looked for, except any that an order of spins or orbitals brings, so the crystal may be unstable against one.", "The strongest bonds, judged by their lengths, form separate IrH₁₉C₇P₂OCl₂ groups, and the shortest contact between those is H–H at 2.22 Å. Between atoms other than H it is O–Cl at 3.39 Å.", "The formation energy is relative to fcc Ir, H₂ molecules, graphite, black P (measured enthalpies usually start from red P or else from white P, which lies higher), O₂ molecules and Cl₂ molecules.", "No moments survive from a start with parallel spins.", "The band gap is indirect, from a point near k = (0.21, 0.5, 0.33) to a point near k = (0.01, 0.02, 0.29). The least direct gap lies at a point near k = (0.06, 0.02, 0.31). Here k is in the reciprocal axes of the conventional cell."]}, "run_times": {"relaxation_and_ground_state": ["The learned potential PET-MAD, first guess at the structure, which DFT may not use (64 atoms): 46 s on 4 vCPUs (AMD EPYC).", "r²SCAN+rVV10 single point, 3 runs (64 atoms): from 7 s (12 k-points) to 26 s (12 k-points, spin-polarised) on 16 vCPUs, summing to 48 s.", "r²SCAN+rVV10 relaxation, 4 runs (64 atoms): from 9 s (20 k-points, 2 steps) to 41 s (12 k-points, 10 steps) on 16 vCPUs, summing to 1.9 min.", "r²SCAN+rVV10 single point with band energies, 3 runs (64 atoms, 20 k-points): from 22 s (bands at 37 k-points) to 58 s (bands at 70 k-points) on 16 vCPUs, summing to 1.7 min.", "r²SCAN+rVV10+SOC single point with band energies, 2 runs (64 atoms, 12 k-points): 54 s (with a search for the band edges over many further k-points) and 64 s (bands at 16 k-points) on 16 vCPUs (Intel Xeon).", "Together these used 1.7 vCPU-hours."]}}